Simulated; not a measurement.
{"material": "amorphous Zn₄₆In₃₉Hf₁₅ oxide", "family": "amorphous oxide semiconductors", "design": {"base": "Zn", "second": "Hf", "second_percent": 15, "third": "In", "third_percent": 39, "fourth": null, "fourth_percent": 0}, "nominal_atomic_percent": {"Hf": 6.4, "In": 16.63, "O": 57.36, "Zn": 19.62}, "method": "One cell of this glass, which learned potentials quenched from the melt and DFT then relaxed. One cell's values scatter about the glass's. Springs kept the hot anions from pairing. So fast a quench leaves more disorder than a real glass has, and the composition may really crystallise or unmix. VASP then calculated the cells in r²SCAN+rVV10 at one k-point, without spin. A cell counts as relaxed if no force is over 0.15 eV/Å. A learned potential proposes how the ions follow a strain or a field, and directions in which it slides are pinned. That can leave one cell's modulus a fifth too high. The moduli are Voigt's averages, an upper bound. Neighbours are counted within 1.32 times the cation's usual distance to its three nearest anions, and their means are over the cations. The mean bond length averages each kind of bond's median. The formation energy is from the elements' crystals and molecules, whose runs had their own cutoff and k-meshes, with no correction. The electrons' responses are plain r²SCAN's. The spectrum is of independent electrons on a finer mesh, with the empty bands raised by HSE06's shift. Tauc's line is fitted where α is 30,000 to 200,000 per cm, and no gap is given where it ends well below the cells' lowest transitions. The index is at 633 nm, from ε∞ in a finite field, with that spectrum's dispersion.", "check_against_measurements": {"summary": "Against measurements on dense films and bulk glasses of oxides and oxynitrides, this method's mean error, and its root-mean-square error in a change, were: density 1% low and 5% (45 cases); Young's modulus 18% low and 21% (29 cases); index 1% high and 3% (34 cases); dielectric constant κ 3% low and 37% (76 cases); Tauc gap 13% low and 23% (31 cases, and 1 with no value). Over amorphous materials of all sorts, they were 1% high and 2% for 50 bond lengths, and 1% high and 13% for 53 coordination numbers. No formation energy or thermal conductivity was compared.", "properties": {"density": {"bar": "met", "least_change_taken_as_resolved": "12%"}, "Young's modulus": {"bar": "missed, with an error in a change of 21% (23% among films), against a bar of 11% and 64% for predicting no change", "least_change_taken_as_resolved": "26%"}, "refractive index": {"bar": "missed, with an error in a change of 4.1% among films, against a bar of 3.5% and 19% for predicting no change", "least_change_taken_as_resolved": "7%"}, "dielectric constant κ": {"bar": "missed, with an error in a change of 37% (45% among films), against a bar of 15% and 90% for predicting no change", "least_change_taken_as_resolved": "57%"}, "mean bond length": {"bar": "missed, with an error in a change of 2.7% among films, against a bar of 2% and 22% for predicting no change", "least_change_taken_as_resolved": "4%"}, "mean coordination number": {"bar": "missed, with an error in a change of 13% (15% among films), against a bar of 10% and 69% for predicting no change", "least_change_taken_as_resolved": "17%"}}}, "atoms_in_the_cell": {"Hf": 6, "In": 16, "O": 55, "Zn": 19}, "density_g_per_cm3": 6.653, "youngs_modulus_gpa": 98.336, "mean_coordination": 4.805, "mean_bond_length_angstrom": 2.065, "formation_energy_ev_per_atom": -2.026, "bulk_modulus_gpa": 104.459, "shear_modulus_gpa": 36.608, "failures": [], "structure_from_the_learned_potential": {"cubic_cell_side_angstrom": 10.824, "positions_angstrom": {"Hf": [[9.006, 2.629, 3.16], [3.4, 4.636, 5.08], [7.182, 0.183, 5.428], [0.939, 2.338, 10.037], [2.04, 10.476, 7.664], [10.504, 7.845, 2.9]], "In": [[5.761, 8.842, 8.147], [3.446, 7.342, 2.219], [3.827, 9.91, 10.501], [8.72, 5.356, 1.416], [6.996, 4.172, 5.576], [10.085, 1.98, 6.259], [0.176, 7.89, 7.937], [8.451, 7.535, 5.869], [8.382, 0.734, 0.104], [8.478, 6.055, 8.737], [5.449, 7.6, 4.977], [3.438, 6.335, 7.814], [10.811, 5.049, 5.334], [3.391, 4.456, 10.707], [1.122, 7.089, 0.001], [1.763, 1.901, 4.358]], "O": [[1.657, 4.169, 3.955], [3.235, 2.595, 5.763], [2.011, 5.865, 6.15], [4.658, 5.6, 9.441], [10.004, 6.104, 7.217], [4.816, 2.531, 8.783], [7.56, 5.673, 10.542], [5.131, 3.956, 4.172], [9.072, 3.69, 5.003], [5.355, 6.281, 1.685], [6.718, 10.56, 7.422], [3.397, 1.206, 3.267], [0.954, 9.58, 9.027], [3.857, 10.191, 8.377], [5.331, 8.426, 10.115], [2.325, 0.634, 0.064], [7.239, 2.053, 9.848], [0.059, 1.649, 3.271], [0.971, 0.597, 5.917], [10.004, 7.319, 9.788], [7.054, 8.981, 5.114], [4.527, 4.833, 6.762], [9.956, 6.726, 4.508], [9.58, 9.116, 6.873], [5.036, 0.372, 0.81], [8.391, 0.986, 2.108], [1.846, 3.159, 0.824], [10.044, 3.838, 1.979], [0.552, 3.532, 6.599], [10.702, 6.312, 1.528], [8.358, 7.508, 1.914], [9.861, 9.421, 3.957], [1.614, 7.895, 3.336], [4.446, 7.878, 6.797], [1.639, 6.584, 8.84], [8.821, 1.06, 4.831], [4.647, 3.284, 1.049], [8.174, 9.771, 9.971], [2.543, 8.53, 0.625], [7.51, 4.327, 7.78], [6.424, 2.16, 6.09], [3.8, 6.511, 4.233], [5.018, 8.684, 2.98], [2.272, 3.914, 9.023], [7.38, 7.52, 7.76], [1.522, 8.811, 6.424], [2.439, 5.795, 1.145], [10.48, 9.299, 1.312], [7.003, 6.182, 5.051], [5.887, 0.541, 4.06], [8.988, 1.315, 7.827], [10.404, 1.054, 10.668], [10.314, 3.71, 9.452], [7.526, 3.971, 2.545], [1.661, 1.466, 8.344]], "Zn": [[1.046, 4.513, 2.057], [2.197, 7.547, 5.131], [0.793, 10.261, 0.085], [3.164, 1.767, 1.45], [10.031, 10.822, 2.664], [5.484, 2.029, 10.67], [3.135, 2.697, 7.727], [0.645, 4.748, 8.199], [8.974, 8.423, 0.22], [8.658, 10.232, 8.176], [8.646, 2.996, 8.814], [5.666, 4.401, 2.323], [4.827, 2.038, 4.636], [6.555, 7.774, 2.269], [5.841, 6.64, 10.621], [10.821, 9.819, 5.486], [5.642, 4.285, 8.343], [4.893, 10.63, 2.644], [6.315, 1.563, 8.0]]}}, "structure_relaxed_by_dft": {"cubic_cell_side_angstrom": 10.788, "positions_angstrom": {"Hf": [[8.979, 2.606, 3.158], [3.393, 4.613, 5.063], [7.184, 0.177, 5.403], [0.909, 2.339, 10.017], [2.028, 10.451, 7.617], [10.456, 7.816, 2.887]], "In": [[5.757, 8.822, 8.112], [3.435, 7.336, 2.208], [3.808, 9.9, 10.441], [8.692, 5.325, 1.41], [6.984, 4.152, 5.549], [10.079, 1.975, 6.277], [0.183, 7.864, 7.903], [8.428, 7.505, 5.842], [8.32, 0.713, 0.122], [8.46, 6.014, 8.708], [5.429, 7.558, 4.967], [3.437, 6.321, 7.793], [10.787, 5.024, 5.317], [3.381, 4.445, 10.675], [1.118, 7.083, 0.001], [1.76, 1.886, 4.331]], "O": [[1.656, 4.144, 3.941], [3.23, 2.573, 5.744], [2.004, 5.845, 6.135], [4.645, 5.58, 9.411], [9.969, 6.084, 7.18], [4.778, 2.523, 8.759], [7.533, 5.64, 10.506], [5.12, 3.939, 4.166], [9.062, 3.675, 4.991], [5.34, 6.272, 1.685], [6.712, 10.527, 7.393], [3.387, 1.171, 3.251], [0.966, 9.543, 8.998], [3.859, 10.206, 8.318], [5.272, 8.391, 10.061], [2.32, 0.659, 0.046], [7.202, 2.041, 9.816], [0.073, 1.626, 3.222], [0.986, 0.592, 5.883], [9.967, 7.283, 9.749], [7.019, 8.943, 5.101], [4.521, 4.83, 6.736], [9.919, 6.687, 4.481], [9.548, 9.084, 6.852], [5.046, 0.362, 0.786], [8.327, 0.967, 2.126], [1.839, 3.161, 0.824], [10.014, 3.799, 1.95], [0.58, 3.522, 6.594], [10.665, 6.288, 1.522], [8.332, 7.477, 1.912], [9.756, 9.367, 3.951], [1.611, 7.895, 3.314], [4.422, 7.869, 6.771], [1.643, 6.571, 8.814], [8.836, 1.058, 4.831], [4.627, 3.277, 1.063], [8.087, 9.721, 9.939], [2.53, 8.532, 0.621], [7.489, 4.309, 7.745], [6.43, 2.146, 6.072], [3.785, 6.481, 4.211], [4.993, 8.662, 2.977], [2.254, 3.893, 9.005], [7.346, 7.47, 7.73], [1.515, 8.785, 6.395], [2.439, 5.796, 1.134], [10.434, 9.265, 1.303], [6.989, 6.152, 5.019], [5.91, 0.553, 4.019], [8.995, 1.303, 7.841], [10.341, 1.043, 10.643], [10.256, 3.739, 9.443], [7.505, 3.948, 2.559], [1.594, 1.459, 8.316]], "Zn": [[1.041, 4.512, 2.052], [2.203, 7.528, 5.109], [0.799, 10.228, 0.094], [3.154, 1.774, 1.449], [9.984, 10.77, 2.647], [5.454, 2.036, 10.637], [3.092, 2.676, 7.702], [0.65, 4.758, 8.181], [8.926, 8.382, 0.205], [8.647, 10.195, 8.166], [8.607, 2.984, 8.802], [5.649, 4.399, 2.326], [4.822, 2.013, 4.623], [6.538, 7.758, 2.281], [5.827, 6.625, 10.586], [10.775, 9.793, 5.442], [5.626, 4.264, 8.316], [4.889, 10.602, 2.626], [6.264, 1.544, 7.974]]}}, "run_times": ["melt and quench on the learned potential PET-MAD-S 1.6 (with VASP's single points, to correct its pressure), 6 runs (96 to 99 atoms): 1,665 to 3,255 s each on 16 vCPUs (AMD EPYC).", "r²SCAN+rVV10 relaxation in VASP, 6 runs (96 to 99 atoms): 619 to 9,275 s each on 16 vCPUs (AMD EPYC, Intel Xeon).", "r²SCAN response to a field in VASP, 4 runs (96 to 99 atoms): 1,209 to 2,974 s each on 16 vCPUs (AMD EPYC, Intel Xeon).", "r²SCAN+rVV10 force constants in VASP, 4 runs (96 to 99 atoms): 1,352 to 2,772 s each on 16 vCPUs (AMD EPYC).", "r²SCAN+rVV10 elastic constants in VASP, 6 runs (96 to 99 atoms): 1,414 to 4,872 s each on 16 vCPUs (AMD EPYC, Intel Xeon).", "HSE06 levels in VASP, 4 runs (96 to 99 atoms): 128 to 394 s each on 16 vCPUs (AMD EPYC, Intel Xeon).", "r²SCAN optical spectrum in VASP, 4 runs (96 to 99 atoms): 1,435 to 2,193 s each on 16 vCPUs (AMD EPYC, Intel Xeon)."]}